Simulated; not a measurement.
{"formula": "ZrNbCr4", "space_group": "F-43m", "property": "orbital make-up of the electronic states", "method": {"name": "r²SCAN, with Löwdin's projections of the states", "program": "our DFT code", "known_error": "In our tests on 61 crystals, our DFT code and VASP agreed within 0.05 eV on a centre and 1 point on a share nine times in ten, but another choice of orbitals often changes a share by 10 to 60% of itself, and typically moves a centre by 0.1 eV, or by 0.3 for an early metal's d and 0.7 for a metal's p."}, "notes": ["Our DFT code projects the states on free atoms' orbitals, made orthogonal by Löwdin's method, and our own script averages over energy, so counts and shares are approximate.", "A shell's centre is the mean energy of the middle 80% of its filled states, over all its element's atoms, and its marks are the means around their 10% and 90% points. Its count includes its share of the bonds, so a formally empty shell has one too.", "Energies are from the Fermi level, and states are counted down to −17 eV. A shell may have gaps between its marks, so its centre is a mean and needn't be a level. Weight in a distant band can pull a mark far out, and the centre too.", "Densities of states are of both spins, and are converged to about 5%, except beside narrow peaks and in dips. Those at the Fermi level are averaged over about 0.1 eV, so beside a steep edge they take in its tail.", "The rest of the states lies in shells that aren't named, such as most elements' outer s, or in no orbital, as between the atoms. Most metals' empty p shells aren't projected on, so their neighbours' counts and shares take in part of that weight.", "The remaining notes are on the crystal's structure and ground state.", "r²SCAN puts the magnetic metals Cr, Fe and Co too low in energy beside many of their compounds, so one that has been made can seem unstable, most of all where that element is among its competing phases."], "structure": {"cell": {"a": 7.008}, "sites": [["Zr", "4a", 0, 0, 0], ["Nb", "4c", 0.25, 0.25, 0.25], ["Cr", "16e", 0.6247, 0.6247, 0.6247]], "relaxed_in": "r²SCAN", "starting_structure": "a calculated one from the Alexandria database"}, "values": {"filled_shells": {"Zr 4d": {"electrons_per_atom": 3.0, "centre_eV": -2.09, "lower_mark_eV": -3.9, "upper_mark_eV": -0.8}, "Nb 4d": {"electrons_per_atom": 4.2, "centre_eV": -2.08, "lower_mark_eV": -3.8, "upper_mark_eV": -0.8}, "Cr 3d": {"electrons_per_atom": 5.2, "centre_eV": -1.87, "lower_mark_eV": -3.5, "upper_mark_eV": -0.7}}, "states_at_the_fermi_level_per_eV_per_atom": 0.55, "mean_states_per_eV_per_atom_in_ranges_from_the_fermi_level": {"−1.5 to 0 eV": 1.24, "−0.3 to 0 eV": 0.51, "0 to 0.3 eV": 0.7, "0 to 1.5 eV": 1.31}, "shares_at_the_fermi_level_percent": {"Cr 3d": 72, "Nb 4d": 10, "Zr 4d": 8, "the rest": 10}, "states_at_the_fermi_level_per_eV_per_atom_of_its_element": {"Zr 4d": 0.27, "Nb 4d": 0.32, "Cr 3d": 0.59}}, "ground_state": {"method": "r²SCAN", "program": "our DFT code", "energy_above_hull_meV_per_atom": 156, "magnetic_order": "none"}, "notes_on_the_results": {"notes": ["Within 1.5 eV of the Fermi level the density of states, per eV and atom and averaged over about 0.1 eV, is highest (2.54) at the lower end of that range. Within 1.5 eV of the Fermi level it is lowest (0.46) at −0.35 eV."]}, "run_times": {"this_property": ["Our DFT code, r²SCAN single point with density of states (6 atoms, 9×9×9 k-mesh, 16×16×16 k-mesh for the density of states): 29 s on 4 vCPUs (AMD EPYC)."]}}